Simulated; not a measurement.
{"formula": "Zn2CoAsO6", "space_group": "C2/c", "property": "orbital make-up of the electronic states", "method": {"name": "r²SCAN+U (U = 2.3 eV on Co), with Löwdin's projections of the states", "program": "our DFT code", "known_error": "In our tests on eleven compounds of Cr to Ni, VASP's U, which acts on other orbitals than our DFT code's, gave the d states 1 to 9 points more of the valence edge, in one made the lowest empty state another band's, and moved the d states' centre up by up to 0.4 eV and the anion's p down by up to 0.6 in the five where those were compared, while another choice of orbitals often changes a share by 10 to 60% of itself."}, "notes": ["Our DFT code projects the states on free atoms' orbitals, made orthogonal by Löwdin's method, and our own script averages over energy, so counts and shares are approximate.", "A shell's centre is the mean energy of the middle 80% of its filled states, over all its element's atoms, and its marks are the means around their 10% and 90% points. Its count includes its share of the bonds, so a formally empty shell has one too.", "What a shell has below the lowest energy that is counted, as in the 2s bands of N, O and F, is left out, so its count can be short.", "In our tests against measurement (in arXiv:1505.05245 and arXiv:2007.11150), r²SCAN put the d states of Zn and Cd 1.6 to 3.2 eV too high.", "Energies are from the valence-band top, and states are counted down to −12 eV, or −17 for Zn 3d and As 4s. A shell may have gaps between its marks, so its centre is a mean and needn't be a level. Weight in a distant band can pull a mark far out, and the centre too.", "The U lowers the filled states of the shell that it acts on and raises the empty ones, so these figures depend on its size.", "The shares of the highest filled and the lowest empty state are means over any states that are degenerate with them. Those within 0.3 eV can differ, since a flatter band nearby can outweigh that state.", "The rest of the states lies in shells that aren't named, such as most elements' outer s, or in no orbital, as between the atoms. At the lowest empty state it is so large that the named shells are a poor description. Most metals' empty p shells aren't projected on, so their neighbours' counts and shares take in part of that weight.", "The remaining notes are on the crystal's structure and ground state.", "In a compound of low-spin Fe, Co or Ni without moments, the gap in r²SCAN+U can be too wide as well as too narrow."], "structure": {"cell": {"a": 9.526, "b": 8.59, "c": 4.976, "beta": 97.61}, "sites": [["Zn", "8f", 0.1888, 0.0987, 0.2959], ["Co", "4e", 0, 0.4172, 0.25], ["As", "4e", 0, 0.7621, 0.25], ["O", "8f", 0.102, 0.2665, 0.0816], ["O", "8f", 0.1023, 0.4142, 0.6105], ["O", "8f", 0.1247, 0.1049, 0.6501]], "relaxed_in": "r²SCAN+U (U = 2.3 eV on Co)", "starting_structure": "a calculated one from the Alexandria database"}, "values": {"filled_shells": {"Zn 3d": {"electrons_per_atom": 9.9, "centre_eV": -4.48, "lower_mark_eV": -5.8, "upper_mark_eV": -2.3}, "Co 3d": {"electrons_per_atom": 7.2, "centre_eV": -2.0, "lower_mark_eV": -4.9, "upper_mark_eV": -0.4}, "As 4s": {"electrons_per_atom": 0.6, "centre_eV": -9.64, "lower_mark_eV": -10.0, "upper_mark_eV": -5.5}, "As 4p": {"electrons_per_atom": 1.1, "centre_eV": -5.82, "lower_mark_eV": -6.9, "upper_mark_eV": -2.7}, "O 2p": {"electrons_per_atom": 5.1, "centre_eV": -3.24, "lower_mark_eV": -6.7, "upper_mark_eV": -0.7}}, "shares_within_0.3_eV_of_the_valence_band_top_percent": {"O 2p": 60, "Co 3d": 32, "Zn 3d": 6, "the rest": 2}, "shares_within_0.3_eV_of_the_conduction_band_bottom_percent": {"Co 3d": 65, "O 2p": 24, "As 4p": 1, "As 4s": 1, "the rest": 9}, "shares_of_the_highest_filled_state_percent": {"O 2p": 66, "Co 3d": 27, "Zn 3d": 6, "the rest": 1}, "shares_of_the_lowest_empty_state_percent": {"As 4s": 16, "O 2p": 14, "Co 3d": 1, "the rest": 68}}, "ground_state": {"method": "r²SCAN+U", "program": "our DFT code", "energy_above_hull_meV_per_atom": 25, "magnetic_order": "none"}, "run_times": {"this_property": ["Our DFT code, r²SCAN+U single point with density of states (20 atoms, 80 k-points, 891-point k-mesh for the density of states): 66 s on 16 vCPUs (Intel Xeon)."]}}